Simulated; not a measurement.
{"subject": "Diffusion of one Pd adatom on Mo(110), with half a layer of O in threefold hollows (2×1)", "series": ["Adatoms on Mo(110), with half a layer of O in threefold hollows (2×1), in which the adatom changes"], "substrate": "The cell has Mo₆₄O₈ and one adatom, in 10.89 × 10.89 Å at 109°, and is 23.3 Å high. The slab was cut from the bulk crystal, with 4 atomic layers. The lowest 2 are held at the bulk's places. Its lattice constants are r²SCAN+rVV10's. The pattern of O is borrowed from W(110). The clean slab was relaxed in each semilocal method, also from one random shake, which found nothing lower by over 0.02 eV.", "method": {"r²SCAN+rVV10": "Plane-wave PAW in the DFT code, with a cutoff of 570 eV (the middle of a smooth one), 3 × 3 k-points centred on Γ, Gaussian smearing of 0.15 eV extrapolated to zero, and a dipole correction. Sites and saddles were run without spin, unless a test of each found a lower magnetic state. Each site and saddle is converged to 0.03 eV/Å on DFT's own forces, and each saddle's DFT curvature along its path is negative or nearly zero, unless a doubt says otherwise. Forces had an SCF tolerance of 1e-6 eV an atom, which is looser than the default. Each energy had the default, and the program's search for lower electronic states.", "rev-vdW-DF2": "Converged in the same way in the same cell, with a cutoff of 510 eV. Its points began at r²SCAN+rVV10's, and it had no search of its own for other sites or paths.", "RPBE": "Converged in the same way in the same cell, with a cutoff of 510 eV. Its points began at r²SCAN+rVV10's, and it had no search of its own for other sites or paths.", "search": "The learned potential PET-MAD-S v1.6.0 and then PET-OMAD-S v1.0.0, corrected to this case's 20 r²SCAN+rVV10 points, proposed the structures. From 18 unlike places it found 1 site and traced 3 paths between sites. Exchange with the surface's atoms isn't covered. Every energy here is DFT's, but which sites a saddle joins, and the stability of each point in other directions, rest on that corrected potential.", "left_out": "The energies have no zero-point or thermal part, and no spin–orbit coupling. The cell is neutral, and the surface has no defects but those named."}, "known_errors": ["Against 87 measured barriers on flat faces, mostly of metals, r²SCAN+rVV10's median error is 26% (0.08 eV), more often too high than too low, which misses our mark of 20%. Between cases that share an adatom or a substrate and differ by over 0.1 eV, it has the right order in 169 of 186 pairs, with a mean error of 47% of the mean difference. The measurements have errors too, and those of different laboratories sometimes differ severalfold. Only 9 of them aren't on metals (Ge(001), Si(001), TiO2(110), graphene), and there the median error is 31% (0.09 eV), or 26% in PBEsol.", "Against 26 measured adsorption energies of metal atoms, nearly all on metals, r²SCAN+rVV10's median error is 26% (0.53 eV; always guessing the measured median gives 15%), and it binds too strongly in 21. That misses our mark of 10%.", "A harder search from other starts, begun on another potential, was made for 19 random cases of this sort (4 slower ones, on the less symmetric faces above all, had not ended, and may do worse). It changed 1 of 18 barriers by over 0.03 eV (+0.12 eV), and 3 more had a value in only one of the searches. Rearranged structures are only met by chance, and it met one over 0.1 eV below the usual search's lowest in 4 of those cases. In one its lowest site was 0.1 eV (3%) lower.", "Thicker or wider slabs of this sort weren't tried with an adatom."], "meanings": "An adsorption energy is from the clean slab and the free atom, and is negative where the atom binds. A barrier for hopping is the highest saddle on the lowest route that was found from the adatom's lowest site to a copy of it, less that site's energy. A structure counts as rearranged, and not as a site, if an atom of the slab has left its place, or if the adatom lies over 2 Å below where it would touch the slab from above (by covalent radii).", "energies_eV": {"barrier for hopping, in the easiest direction": {"r²SCAN+rVV10": 0.611, "rev-vdW-DF2": 0.561, "RPBE": 0.5}, "barrier for hopping, in any other direction": {"r²SCAN+rVV10": 2.249, "rev-vdW-DF2": 2.146, "RPBE": 2.0}, "adsorption energy": {"r²SCAN+rVV10": -3.945, "rev-vdW-DF2": -3.618, "RPBE": -2.799}}, "agreement_between_methods": ["The barrier for hopping spans 0.111 eV among these 3 methods, or 20% of their mean size.", "The adsorption energy spans 1.146 eV among these 3 methods, or 33% of their mean size.", "They agree on the sign of each energy that more than one of them gives."], "rates_per_second": {"about": "At 25, 100, 250 and 400 °C, for crossing one copy of that saddle from the site that its barrier counts from, by transition-state theory with no tunnelling or recrossing. Every method takes r²SCAN+rVV10's prefactors, which treat the adatom alone, on a held slab, as a quantum harmonic oscillator. The prefactors haven't been checked against measurements, and an error of 0.1 eV in a barrier changes a rate 49-fold at 25 °C and 5.6-fold at 400 °C.", "hopping, in the easiest direction": {"prefactor": "2.3e12, 2.3e12, 2.3e12, 2.3e12 (from vibrations of 2.0, 3.1 and 5.1 THz at the site, and 2.7 and 5.0 THz across the saddle)", "r²SCAN+rVV10": "1.1e2, 1.3e4, 3.0e6, 6.1e7", "rev-vdW-DF2": "7.6e2, 6.1e4, 9.0e6, 1.4e8", "RPBE": "8.1e3, 4.1e5, 3.5e7, 4.1e8", "fastest_over_slowest": "75, 32, 12, 6.8"}, "hopping, in any other direction": {"prefactor": "4.6e12, 4.5e12, 4.5e12, 4.5e12 (from vibrations of 2.0, 3.1 and 5.1 THz at the site, and 1.7 and 4.0 THz across the saddle)", "r²SCAN+rVV10": "4.4e-26, 1.9e-18, 9.7e-10, 6.5e-5", "rev-vdW-DF2": "2.4e-24, 4.7e-17, 9.5e-9, 3.8e-4", "RPBE": "7.1e-22, 4.4e-15, 2.4e-7, 4.8e-3", "fastest_over_slowest": "1.6e4, 2.3e3, 2.5e2, 73"}}, "routes_in_r²SCAN+rVV10": {"barrier for hopping, in the easiest direction": "On the corrected potential the route has 1 move, of 2.7 Å, and advances by (0.9, -2.6) Å.", "barrier for hopping, in any other direction": "On the corrected potential the route has 1 move, of 5.2 Å, and advances by (4.5, 2.6) Å."}, "sites_and_saddles_in_r²SCAN+rVV10": {"lowest site": {"nearest_neighbours_A": "1 Mo at 2.55, 1 Mo at 2.62, 1 Mo at 2.70, 1 O at 2.84, 1 O at 3.02, 1 Mo at 3.06", "height_over_the_clean_slab's_outermost_atom_A": 0.83, "most_displaced_atom_of_the_slab": "O, by 0.11 Å", "adatom's_Bader_charge_e": -0.25, "adatom's_Hirshfeld_moment_muB": 0.0, "change_in_the_work_function_eV": -0.36, "atoms_around_the_adatom_A": "Pd 0.00 0.00 0.00; Mo 0.55 1.47 -2.01; Mo -1.20 -1.33 -1.91; Mo 1.44 -1.20 -1.94; O -2.69 -0.40 -0.81; O 2.89 -0.34 -0.80; Mo -2.05 1.25 -1.90; O 2.02 2.25 -0.80; O -1.72 -2.96 -0.80; Mo 3.39 1.28 -1.94; Mo -0.28 0.03 -4.17"}, "saddle of the hop in the easiest direction": {"energy_over_the_lowest_site_eV": 0.611, "nearest_neighbours_A": "1 Mo at 2.47, 1 Mo at 2.61", "height_over_the_clean_slab's_outermost_atom_A": 0.99, "most_displaced_atom_of_the_slab": "O, by 0.10 Å", "adatom's_Bader_charge_e": -0.16, "adatom's_Hirshfeld_moment_muB": 0.0, "change_in_the_work_function_eV": -0.36, "adatom's_rough_share_of_the_motion_along_the_path": 0.96, "atoms_around_the_adatom_A": "Pd 0.00 0.00 0.00; Mo 1.13 0.17 -2.18; Mo -1.55 0.04 -2.10; O -2.13 -1.63 -0.98; O 2.59 1.02 -0.98; O -2.98 0.99 -0.98; Mo -0.62 -2.51 -2.07; Mo 0.18 2.68 -2.13; Mo 1.99 -2.40 -2.14; O 3.42 -1.58 -0.98; O 1.60 3.56 -0.98; Mo -2.42 2.61 -2.09"}, "saddle of the hop in another direction": {"energy_over_the_lowest_site_eV": 2.249, "nearest_neighbours_A": "1 O at 2.15, 1 O at 2.18, 1 Mo at 2.98, 1 Mo at 3.38", "height_over_the_clean_slab's_outermost_atom_A": 1.66, "most_displaced_atom_of_the_slab": "O, by 0.06 Å", "adatom's_Bader_charge_e": 0.33, "adatom's_Hirshfeld_moment_muB": 0.0, "change_in_the_work_function_eV": -0.56, "adatom's_rough_share_of_the_motion_along_the_path": 0.95, "atoms_around_the_adatom_A": "Pd 0.00 0.00 0.00; O -0.40 1.34 -1.63; O 0.54 -1.32 -1.64; Mo 1.08 0.36 -2.75; Mo -1.80 0.46 -2.82; Mo -0.90 -2.09 -2.85; Mo 0.15 2.94 -2.78; Mo 1.98 -2.22 -2.77"}}, "clean_surface": {"work_function_eV": {"r²SCAN+rVV10": 5.16, "rev-vdW-DF2": 5.37, "RPBE": 5.03}, "top_layer's_d_band_centre_from_the_Fermi_level_eV": {"r²SCAN+rVV10": {"Mo": -0.33}}}, "free_atom": {"moment_muB": {"r²SCAN+rVV10": 0.0, "rev-vdW-DF2": 0.0, "RPBE": 0.0}}, "run_times": ["r²SCAN+rVV10 relaxation of a clean slab (72 atoms): 1,120 s on 16 vCPUs (AMD EPYC).", "search for sites and paths on the learned potential PET-MAD-S v1.6.0 (73 atoms): 207 s on 8 vCPUs (AMD EPYC).", "r²SCAN+rVV10 single points that steer the search in the DFT code, 6 runs (73 atoms): 14 to 24 s each on one H100.", "search for sites and paths on the learned potential PET-OMAD-S v1.0.0, corrected to the DFT points so far, 3 runs (73 atoms): 80 to 324 s each on 8 vCPUs (AMD EPYC, Intel Xeon).", "r²SCAN+rVV10 points that settle a minimum, and its search for lower states, in the DFT code (73 atoms): 49 s on one H100.", "r²SCAN+rVV10 points that settle a saddle, and its search for lower states, in the DFT code, 2 runs (73 atoms): 57 to 58 s each on one H100.", "r²SCAN+rVV10 single point of a clean slab, with the search for lower states, in the DFT code (72 atoms): 972 s on 16 vCPUs (AMD EPYC).", "r²SCAN+rVV10 states of a free atom in the DFT code (1 atoms): 141 s on 8 vCPUs (AMD EPYC).", "r²SCAN+rVV10 single points for the adatom's vibrations in the DFT code, 3 runs (73 atoms): 30 to 44 s each on one H100.", "rev-vdW-DF2 relaxation of a clean slab, 2 runs (72 atoms): 62 to 429 s each on 16 vCPUs (AMD EPYC, Intel Xeon).", "rev-vdW-DF2 single point of a clean slab, with the search for lower states, in the DFT code (72 atoms): 368 s on 16 vCPUs (Intel Xeon).", "rev-vdW-DF2 states of a free atom in the DFT code (1 atoms): 38 s on 8 vCPUs (AMD EPYC).", "rev-vdW-DF2 points that settle a minimum, and its search for lower states, in the DFT code (73 atoms): 33 s on one H100.", "rev-vdW-DF2 points that settle a saddle, and its search for lower states, in the DFT code, 2 runs (73 atoms): 39 to 44 s each on one H100.", "RPBE relaxation of a clean slab, 2 runs (72 atoms): 64 to 455 s each on 16 vCPUs (AMD EPYC, Intel Xeon).", "RPBE single point of a clean slab, with the search for lower states, in the DFT code (72 atoms): 380 s on 16 vCPUs (Intel Xeon).", "RPBE states of a free atom in the DFT code (1 atoms): 17 s on 8 vCPUs (AMD EPYC).", "RPBE points that settle a minimum, and its search for lower states, in the DFT code (73 atoms): 31 s on one H100.", "RPBE points that settle a saddle, and its search for lower states, in the DFT code, 2 runs (73 atoms): 43 to 55 s each on one H100."]}